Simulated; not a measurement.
{"formula": "LiFe(SeO4)2", "space_group": "C2/m", "property": "magnetic ground state among collinear orders", "method": {"name": "r²SCAN+U (U = 2.5 eV on Fe)", "program": "dft", "known_error": "On oxides and halides with a U in our tests, it told rightly whether a magnet has a net moment or is an antiferromagnet in 158 of 184, missed measured ordered moments by 0.3 μB on average, and gave an order to 10 of 11 that really have none. Its competing phases and elements may have used any of our builds. Put on one zero, their energies agreed within 0.13 meV per atom in nine of ten, but about one magnetic run in fifty ended in another state."}, "notes": ["The moments are spins alone, and a site's is that within a sphere whose radius is about 0.4 of its atom's shortest bond.", "A label such as O2 counts that element's sites, in the structure's order.", "In our tests on oxides, the gap in r²SCAN with a U missed measured ones by 0.5 eV on average, and was about as often too wide as too narrow."], "caution": "Some of these results are doubtful; see the notes after them.", "structure": {"cell": {"a": 8.171, "b": 5.449, "c": 6.567, "beta": 92.33}, "sites": [["Li", "2a", 0, 0, 0], ["Fe", "2c", 0, 0, 0.5], ["Se", "4i", 0.3478, 0, 0.2582], ["O", "4i", 0.2416, 0, 0.0477], ["O", "4i", 0.2381, 0, 0.4641], ["O", "8j", 0.03, 0.2546, 0.7274]], "relaxed_in": "r²SCAN+U (U = 2.5 eV on Fe)", "starting_structure": "a calculated one, made by putting other elements into a structure from the Materials Project or the Crystallography Open Database and relaxing it with the learned potential PET-OMat"}, "values": {"magnetic_order": "antiferromagnetic", "kind_of_order_is_decided_in_this_method": true, "net_moment_μB_per_formula_unit": 0.0, "site_moments_μB": {"Fe": [4.02, -4.02], "O2": [0.08, -0.08], "O3": [0.06, -0.06]}, "list_of_orders": [{"order": "the ground state's order (spins opposed in half of the Fe–Fe pairs at 4.91 Å and all at 6.57 Å)", "energy_meV_per_magnetic_atom": -9.3}, {"order": "spins opposed in half of the Fe–Fe pairs at 4.91 Å and none at 6.57 Å", "energy_meV_per_magnetic_atom": -9.2}, {"order": "spins opposed in none of the Fe–Fe pairs at 4.91 Å and all at 6.57 Å", "energy_meV_per_magnetic_atom": -0.1}, {"order": "parallel spins", "energy_meV_per_magnetic_atom": 0}, {"order": "spins opposed in all of the Fe–Fe pairs at 4.91 Å and none at 6.57 Å", "energy_meV_per_magnetic_atom": 0.9}]}, "ground_state": {"method": "r²SCAN+U", "program": "dft", "energy_above_hull_meV_per_atom": 6}, "notes_on_the_results": {"notes": ["By their coarse meshes of k-points, the list's energies can be several meV off.", "Spins are opposed in half of the Fe–Fe pairs at 4.91 Å and in all at 5.45 Å. The spins form alternating (1 1 −1) layers, 3.8 Å apart.", "This is the lowest state found from seven collinear starts. The list's distances and energies, per Fe, are from rougher runs with fewer k-points, on the structure relaxed from parallel spins. With the full k-points, and relaxed only where that promised a gain, this state lies 9.1 meV per Fe below parallel spins. Relaxing this order promised next to no gain, so its structure is the one to which the parallel start relaxed. The list leaves out further states, from +0.9 up."]}}